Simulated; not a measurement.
{"film": "amorphous In–Ga–Zn oxide (In:Ga:Zn = 2:1:1)", "defect": "one added H", "method": "Plane-wave PAW DFT in VASP 6.6.1, with the potentials In_d, Ga_d_GW, Zn, O and H, at 450 eV, in a periodic amorphous cell of about 72 metal atoms, made self-consistent at the one k-point (¼, ¼, ¼). Each run begins with a rough one in PBEsol, which in a charged cell gives a BRMIX warning, as it starts from neutral atoms. Every run is a single point at a structure that r²SCAN relaxed in our DFT code, in a cell that a learned potential had quenched. A defect's structure is a minimum from a search about one site. It needn't be the lowest there, nor its charge the stable one. The cell has one defect for about 100 O, and a uniform background cancels any charge. Its O are matched to the perfect film's by the least movement, which also names any vacant site, and a distance from the defect is from the nearest of that site and its H. r²SCAN and LAK are meta-GGAs, and HSE06 is a screened hybrid. A shift is a core electron's binding energy, as XPS sees it, less its element's mean in the perfect cell. An initial-state shift has no hole, and is that of the depth of r²SCAN's 1s level, for the metals too. A shift with the hole comes from the cost in total energy of taking an electron from one atom's O 1s, In 3d, Ga 2p or Zn 2p shell and out of the cell, while the valence electrons relax, without spin, and the atoms and the other core electrons are held. That cost less the 1s level's depth is set against its mean over eight O, or two atoms of that metal, drawn at random from the perfect cell, and the difference is added to the initial-state shift. A defect's cell is aligned with the perfect one on the levels of the half of the atoms that lie furthest from the defect. The atoms described are any hydroxyl's O, the nearest metal to any H on metal and, where electrons are trapped, the nearby metal or pair of metals whose spheres gain most s electrons in r²SCAN. Beside an H, those must also match the metals that hold the electrons in our DFT code. If that leaves no O or no metal, the most changed one is added, which is that within 4 Å whose 1s level the defect moves most, up or down. In, Ga and Zn count as bonded to O within 2.65, 2.35 and 2.5 Å, and to H within 2.45, 2.2 and 2.25, and H to O within 1.3.", "film's_making": "The film is modelled by 8 cubic, periodic and stoichiometric cells of 171 atoms, with no surface and no hydrogen of their own. A learned potential cooled each from a melt, at 10 K/ps from 1,900 to 700 K, at no pressure. r²SCAN relaxed the cells to zero pressure, though a cube keeps a shear stress of about 1 GPa, and aged them: it put a vacancy (neutral, and +2) or a proton at each O, or a hydride beside each metal atom, relaxed, undid that and relaxed again, and kept any form that was over 0.04 eV lower with no O–O or metal–metal bond. A wider search can still find lower ones. A sputtered or ALD film isn't made so, and its structure may differ.", "known_errors": "An initial-state shift can have the wrong sign beside a defect: in our first 450 or so defects, r²SCAN's hole added 0.4 to 1.0 eV at a hydroxyl, and took 0.3 to 1.0 eV from a metal with trapped electrons, 0.2 ± 0.1 from a hydride's metal and 0.1 ± 0.2 from an O beside a vacancy. Beside a charged defect that was alone, with no free carriers, the shifts would be roughly 0.2 eV higher for each positive charge and lower for each negative one, which can be 100% of them, and that isn't added. The few drawn atoms leave the zero of the shifts with a hole unsure by about 0.04 eV, or 8% of a shift of 0.5 eV. In five defects' cells, a cutoff of 600 eV or four k-points moved r²SCAN's shifts by at most 0.01 eV, or 2% of their mean size. Between gases, such shifts were within about 5% of those of PySCF with all electrons, though each metal had only two or three gases. No larger cell was tried, and no second code has repeated a film.", "lab_check": "Against hydroxyls' measured O 1s shifts in eight crystalline hydroxides and oxyhydroxides, r²SCAN's were 14% (0.16 eV) off on average, mostly too small, which passes our bar of 25%. LAK's and HSE06's were 12% off. In amorphous InGaZnO₄, ZnGa₂O₄ and ZnAl₂O₄, seven separations of O 1s from a metal's line, less the same in that metal's own oxide, were 92% (0.23 eV) off in r²SCAN, which misses that bar, though the sources themselves scatter by 0.1 to 0.3 eV. The shifts of metal–metal bonds in GaSe and InSe had the right sign and were 33% too small, but are too few for a test. No shift at a vacancy or a hydride was checked.", "series": "XPS shifts: added H atoms in amorphous In–Ga–Zn oxide (In:Ga:Zn = 2:1:1)", "cell": {"name": "cell 4, site 159", "atoms_with_no_defect": "In36 Ga18 Zn18 O99", "side_Å": 13.0, "film's_density_g/cm³": 6.1}, "charge": "−1", "hydrogen_is": "a hydroxyl", "atoms_within_4_Å_of_the_defect_or_described_below,_by_their_numbers_in_this_cell,_xyz_in_Å": "H 171: 0.00 0.00 0.00; O 159: 0.01 -0.98 -0.19; O 140: 0.33 1.73 0.14; In 20: 2.02 0.89 1.18; In 13: -1.63 -1.87 1.04; Zn 55: 0.36 2.12 -1.80; Zn 65: -2.25 -0.29 -1.71; In 4: 0.98 -1.35 -2.39; O 138: 2.79 -1.02 0.76; O 89: -1.48 1.36 -2.34; In 17: 1.50 -2.69 0.58; O 87: 1.03 0.23 2.98; O 104: -2.14 -0.35 2.41; Ga 39: -1.06 2.99 0.72; O 141: -3.19 -0.94 -0.14; O 126: -1.12 -1.68 -2.66; O 142: 1.46 0.76 -2.95; O 162: -2.71 2.11 0.28; O 148: 0.17 -2.77 2.19; O 153: 1.03 -3.32 -1.34; O 145: -1.15 2.58 2.60; In 5: -0.82 0.85 3.71; O 83: 3.14 -1.10 -2.02; O 84: -2.00 -3.42 -0.38; In 1: 1.86 4.35 -2.13", "about_this_form": ["This form is a minimum in r²SCAN, but not in HSE06. Relaxing it in HSE06 in our DFT code led to another structure, with a move of 0.6 Å. All values here, HSE06's included, are at r²SCAN's structure.", "Its H is bonded as at charge +1, and metals nearby trap the two further electrons. Except in Ga-rich films with no In, such forms nearly always lie over their site's form at +1 in HSE06, even with the Fermi level at the conduction edge.", "The film doesn't go back once this defect is undone, so its changes include a lasting rearrangement."], "atoms": [{"line": "O 1s of atom 159", "is": "a hydroxyl's O", "neighbours_(and_how_many_O_each_metal_has)": "In at 2.24 Å (6 O), In at 2.39 Å (5 O), In at 2.44 Å (6 O); H at 0.993 Å", "from_the_defect_Å": 0.99, "in_the_perfect_film": "In at 2.16 Å (5 O), In at 2.19 Å (6 O), In at 2.28 Å (5 O), In at 2.40 Å (6 O)", "moved_from_there_Å": 0.32, "initial-state_shift_in_r²SCAN_eV": 0.71, "of_which_the_change_from_the_perfect_film_eV": 0.83, "shift_with_the_hole_eV": {"r²SCAN": 1.2, "LAK": 1.35, "HSE06": 1.21}}, {"line": "In 3d of atom 1", "is": "a metal with a share of the trapped electrons", "neighbours": "O at 2.16, 2.17 and 2.38 Å; nearest metal Zn at 2.71 Å", "from_the_defect_Å": 5.19, "in_the_perfect_film": "O at 2.04, 2.06, 2.12, 2.15 and 2.33 Å; nearest metal Zn at 3.14 Å", "moved_from_there_Å": 0.71, "s_electrons_gained_in_r²SCAN": 0.22, "initial-state_shift_in_r²SCAN_eV": 0.24, "of_which_the_change_from_the_perfect_film_eV": 0.6, "shift_with_the_hole_eV": {"r²SCAN": -0.31, "LAK": -0.31, "HSE06": -0.37}}], "other_atoms_within_4_Å": {"columns": "the atom (and its neighbours), its distance from the defect in Å, its initial-state shift in r²SCAN, and the change in that from the perfect film, in eV", "rows": ["O 140 (InGaZn) 1.76 0.07 0.51", "In 20 (5 O) 2.51 0.22 0.33", "In 13 (6 O) 2.69 0.12 0.03", "Zn 55 (3 O, was 4 O) 2.80 0.61 0.85", "Zn 65 (4 O) 2.84 0.43 0.36", "In 4 (6 O) 2.92 0.12 0.30", "O 138 (In3Zn) 3.06 0.12 0.37", "O 89 (InGaZn2) 3.09 0.23 -0.07", "In 17 (5 O) 3.13 0.51 0.36", "O 87 (In3) 3.16 -0.28 -0.01", "O 104 (In4) 3.24 0.07 -0.07", "Ga 39 (5 O) 3.26 -0.04 0.41", "O 141 (In2Zn2, was In2Zn) 3.32 -0.04 0.51", "O 126 (In2Zn2) 3.34 -0.18 0.04", "O 142 (In2GaZn) 3.38 0.61 0.41", "O 162 (In2Ga) 3.45 -0.43 0.20", "O 148 (In3Ga) 3.54 0.55 0.27", "O 153 (In4) 3.72 0.45 0.12", "O 145 (In2Ga2, was InGa2) 3.84 -0.12 0.15", "In 5 (6 O) 3.89 -0.26 0.28", "O 83 (In2Ga) 3.89 -0.01 0.18", "O 84 (In2Zn2) 3.98 0.17 0.09"]}, "initial-state_shifts_in_r²SCAN_of_the_cell's_98_O_other_than_a_hydroxyl's": {"mean_change_from_the_perfect_film_of_the_14_within_4_Å_eV": 0.19, "greatest_eV": {"here": 0.83, "at_the_same_sites_in_the_perfect_film": 0.82}, "number_over_+0.8_eV": {"here": 1, "at_the_same_sites_in_the_perfect_film": 1}}, "rough_addition_to_the_shifts_beside_the_defect_if_it_were_alone,_with_no_background_or_free_carriers,_as_a_point_charge_in_the_film's_calculated_static_permittivity_eV": -0.19, "mean_seconds_for_one_hole_on_16_vCPUs,_with_the_last_two_starting_from_r²SCAN's_orbitals": {"the start in PBEsol": 260, "r²SCAN": 404, "LAK": 618, "HSE06": 3278}, "run_times": ["r²SCAN ground state, with core levels and field gradients, in VASP, 2 runs (171 to 172 atoms): 377 to 772 s each on 16 vCPUs (AMD EPYC).", "single points with a core hole in r²SCAN, then LAK, then HSE06, in VASP, 2 runs (172 atoms): 4,053 to 5,068 s each on 16 vCPUs (AMD EPYC).", "LAK ground state, with core levels and field gradients, in VASP (172 atoms): 808 s on 16 vCPUs (AMD EPYC).", "HSE06 ground state, with core levels and field gradients, in VASP (172 atoms): 3,332 s on 16 vCPUs (AMD EPYC)."]}